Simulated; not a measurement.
{"formula": "Ti2Ir5GaB2", "space_group": "P4/mbm", "property": "magnetic ground state among collinear orders", "method": {"name": "r²SCAN", "program": "dft", "known_error": "On metals with no moment on V to Ni or in an f shell in our tests, it told rightly whether a magnet has a net moment or is an antiferromagnet in 4 of 7, gave moments to 7 of 18 that have no magnetic order, and made weak magnets' moments several times too large. Its competing phases and elements may have used any of our builds. Put on one zero, their energies agreed within 0.13 meV per atom in nine of ten, but about one magnetic run in fifty ended in another state."}, "notes": ["The moments are spins alone, and a site's is that within a sphere whose radius is about 0.4 of its atom's shortest bond.", "The values with spin–orbit coupling rest on a further run, with no atom moved and the spins started along c. All the others leave it out."], "caution": "Some of these results are doubtful; see the notes after them.", "values": {"magnetic_order": "antiferromagnetic", "kind_of_order_is_decided_in_this_method": true, "net_moment_μB_per_formula_unit": 0.0, "site_moments_μB": {"Ti": [0.33, -0.33]}, "with_spin_orbit": {"sizes_of_spin_moments_μB": {"Ti": 0.34}}, "without_it_on_the_same_k_points": {"sizes_of_spin_moments_μB": {"Ti": 0.34}}, "list_of_orders": [{"order": "spins opposed in all of the Ti–Ti pairs at 4.55 Å, half at 4.77 Å and none at 6.75 Å", "energy_meV_per_magnetic_atom": -9.0}, {"order": "the ground state's order (spins opposed in all of the Ti–Ti pairs at 4.55 Å, half at 4.77 Å and all at 6.75 Å)", "energy_meV_per_magnetic_atom": -8.9}, {"order": "spins opposed in half of the Ti–Ti pairs at 4.55 Å, half at 4.77 Å and half at 6.75 Å", "energy_meV_per_magnetic_atom": -5.5}, {"order": "spins opposed in none of the Ti–Ti pairs at 4.55 Å, all at 4.77 Å and none at 6.75 Å", "energy_meV_per_magnetic_atom": -3.3}, {"order": "parallel spins", "energy_meV_per_magnetic_atom": 0}]}, "structure": {"cell": {"a": 9.142, "c": 3.079}, "sites": [["Ti", "4g", 0.1754, 0.6754, 0], ["Ir", "2c", 0, 0.5, 0.5], ["Ir", "8j", 0.0719, 0.2148, 0.5], ["Ga", "2a", 0, 0, 0], ["B", "4g", 0.3752, 0.8752, 0]], "relaxed_in": "r²SCAN", "starting_structure": "a calculated one from the Alexandria database"}, "ground_state": {"method": "r²SCAN", "program": "dft", "energy_above_hull_meV_per_atom": 48}, "notes_on_the_results": {"notes": ["By their coarse meshes of k-points, the list's energies can be several meV off.", "Spins are parallel out to 3.08 Å, and opposed in all of the Ti–Ti pairs at 4.54 Å and in half at 4.77 Å. The spins form alternating (100) layers, 1.4 to 3.2 Å apart. DFT often gives a metal weak moments that the real one lacks, so this one's may not be real.", "This is the lowest state found from 12 collinear starts. The list's distances and energies, per Ti, are from rougher runs with fewer k-points, on the structure relaxed from parallel spins. With the two compared states relaxed and with the full k-points, this state lies 11.2 meV per Ti below parallel spins. The order that is lowest in the list has no final run to set against this one, so the pattern of the opposed spins is in doubt. The list leaves out further states, from −2.5 up."]}}